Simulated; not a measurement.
{"series": "Core levels after adsorption of compounds of B on amorphous Al₂O₃ with 7.2 OH per nm²", "what_changes": "the ligands", "about": "These values are gathered from the members' own records, and the series may have further members that aren't given here. A pair of members is compared in the methods that have both. The methods disagree on it if two put it in opposite orders, each by more than any stated margin, and it's otherwise too close to tell if one is within that margin. Signs are counted likewise. A percentage is null where the mean size is within the margin. Agreement between methods doesn't show that they're right.", "quantities": [{"quantity": "B 1s binding energy from the clean face's vacuum level, in eV", "methods_and_checks": ["Plane-wave PAW DFT in VASP 6.6.1, as the difference of total energies with and without a core hole, corrected on a surface for the hole's periodic images. Each functional takes the same structure, which r²SCAN+rVV10 in our DFT code relaxed, mostly from a learned potential's proposal. Each element's binding energies are tied to one measured line, so the functionals' agreement on their size shows little, and it's their changes between members that test them. The runs have a frozen core, and on our test molecules r²SCAN's 2p shifts of Al, Si, P and S were on average 6 to 7% larger than all-electron PySCF's, by up to 0.6 eV, and some metals' were off by as large a share or more. A small shift whose initial- and final-state parts nearly cancel can be off by a larger one. A member with unlike atoms of an element gives the sort that its note names. Unless the quantity names an element, that atom can be of another element from one member to the next, as the one that binds comes first. Outside metals each face has its own zero, its vacuum level, so a change of binding energy between faces includes that of their potentials, and spectra wouldn't show it as it stands. Members can differ in their site and coverage, and their own records have the known errors."], "members": [{"member": "BH3", "note": "1s of B in BH3, bonded to 3 H, and to O of the surface; its sort is unchecked against measurements", "r²SCAN": 193.89, "HSE06": 193.72, "PBEsol": 194.02}, {"member": "BF3", "note": "1s of B in BF3, bonded to 3 F, and to O of the surface; its sort is unchecked against measurements", "r²SCAN": 199.69, "HSE06": 199.58, "PBEsol": 199.52}, {"member": "BCl3", "note": "1s of B in BCl3, bonded to 3 Cl, and to O of the surface; its sort is unchecked against measurements", "r²SCAN": 198.09, "HSE06": 198.0, "PBEsol": 198.06}, {"member": "BMe3", "note": "1s of B in BMe3, bonded to 3 C, and to O of the surface; its sort is unchecked against measurements", "r²SCAN": 193.83, "HSE06": 193.68, "PBEsol": 194.04}], "agreement": {"margin": 0.1, "all methods": {"on_each_member's_sign": {"agree": 4, "disagree": 0}, "on_each_pair's_order": {"agree": 5, "disagree": 0, "too_close_to_tell": 1}}, "HSE06 against r²SCAN": {"on_each_member's_sign": {"agree": 4, "disagree": 0}, "on_each_pair's_order": {"agree": 5, "disagree": 0, "too_close_to_tell": 1}, "mean_difference": -0.13, "mean_absolute_difference_as_percent_of_the_mean_size": 0.1, "mean_absolute_difference_in_changes_between_members_as_percent_of_their_mean_size": 1.3}, "PBEsol against r²SCAN": {"on_each_member's_sign": {"agree": 4, "disagree": 0}, "on_each_pair's_order": {"agree": 5, "disagree": 0, "too_close_to_tell": 1}, "mean_difference": 0.035, "mean_absolute_difference_as_percent_of_the_mean_size": 0.1, "mean_absolute_difference_in_changes_between_members_as_percent_of_their_mean_size": 6.0}}}, {"quantity": "shift of the named atom's line from the free molecule's, in eV", "methods_and_checks": ["Plane-wave PAW DFT in VASP 6.6.1, as the difference of total energies with and without a core hole, corrected on a surface for the hole's periodic images. Each functional takes the same structure, which r²SCAN+rVV10 in our DFT code relaxed, mostly from a learned potential's proposal. Each element's binding energies are tied to one measured line, so the functionals' agreement on their size shows little, and it's their changes between members that test them. The runs have a frozen core, and on our test molecules r²SCAN's 2p shifts of Al, Si, P and S were on average 6 to 7% larger than all-electron PySCF's, by up to 0.6 eV, and some metals' were off by as large a share or more. A small shift whose initial- and final-state parts nearly cancel can be off by a larger one. A member with unlike atoms of an element gives the sort that its note names. Unless the quantity names an element, that atom can be of another element from one member to the next, as the one that binds comes first. Outside metals each face has its own zero, its vacuum level, so a change of binding energy between faces includes that of their potentials, and spectra wouldn't show it as it stands. Members can differ in their site and coverage, and their own records have the known errors."], "members": [{"member": "BH3", "note": "1s of B in BH3, bonded to 3 H, and to O of the surface; counted from free BH3's B bonded to 3 H; its sort is unchecked against measurements", "r²SCAN": -3.95, "HSE06": -3.97, "PBEsol": -4.17}, {"member": "BF3", "note": "1s of B in BF3, bonded to 3 F, and to O of the surface; counted from free BF3's B bonded to 3 F; its sort is unchecked against measurements", "r²SCAN": -3.22, "HSE06": -3.28, "PBEsol": -3.22}, {"member": "BCl3", "note": "1s of B in BCl3, bonded to 3 Cl, and to O of the surface; counted from free BCl3's B bonded to 3 Cl; its sort is unchecked against measurements", "r²SCAN": -1.89, "HSE06": -1.98, "PBEsol": -1.92}, {"member": "BMe3", "note": "1s of B in BMe3, bonded to 3 C, and to O of the surface; counted from free BMe3's B bonded to 3 C; its sort is unchecked against measurements", "r²SCAN": -2.09, "HSE06": -2.16, "PBEsol": -2.12}], "agreement": {"margin": 0.1, "all methods": {"on_each_member's_sign": {"agree": 4, "disagree": 0}, "on_each_pair's_order": {"agree": 6, "disagree": 0}}, "HSE06 against r²SCAN": {"on_each_member's_sign": {"agree": 4, "disagree": 0}, "on_each_pair's_order": {"agree": 6, "disagree": 0}, "mean_difference": -0.06, "mean_absolute_difference_as_percent_of_the_mean_size": 2.2, "mean_absolute_difference_in_changes_between_members_as_percent_of_their_mean_size": 3.0}, "PBEsol against r²SCAN": {"on_each_member's_sign": {"agree": 4, "disagree": 0}, "on_each_pair's_order": {"agree": 6, "disagree": 0}, "mean_difference": -0.07, "mean_absolute_difference_as_percent_of_the_mean_size": 2.5, "mean_absolute_difference_in_changes_between_members_as_percent_of_their_mean_size": 9.0}}}, {"quantity": "shift from the substrate's own line, of a surface atom that the species has changed, in eV", "methods_and_checks": ["Plane-wave PAW DFT in VASP 6.6.1, as the difference of total energies with and without a core hole, corrected on a surface for the hole's periodic images. Each functional takes the same structure, which r²SCAN+rVV10 in our DFT code relaxed, mostly from a learned potential's proposal. Each element's binding energies are tied to one measured line, so the functionals' agreement on their size shows little, and it's their changes between members that test them. The runs have a frozen core, and on our test molecules r²SCAN's 2p shifts of Al, Si, P and S were on average 6 to 7% larger than all-electron PySCF's, by up to 0.6 eV, and some metals' were off by as large a share or more. A small shift whose initial- and final-state parts nearly cancel can be off by a larger one. A member with unlike atoms of an element gives the sort that its note names. Unless the quantity names an element, that atom can be of another element from one member to the next, as the one that binds comes first. Outside metals each face has its own zero, its vacuum level, so a change of binding energy between faces includes that of their potentials, and spectra wouldn't show it as it stands. Members can differ in their site and coverage, and their own records have the known errors."], "members": [{"member": "BH3", "note": "1s of surface O bonded to H and Al, and to B of the species; its sort is unchecked against measurements", "r²SCAN": 2.2, "HSE06": 2.21, "PBEsol": 2.18}, {"member": "BF3", "note": "1s of surface O bonded to H and Al, and to B of the species; its sort is unchecked against measurements", "r²SCAN": 3.01, "HSE06": 3.03, "PBEsol": 2.9}, {"member": "BCl3", "note": "1s of surface O bonded to H and Al, and to B of the species; its sort is unchecked against measurements", "r²SCAN": 2.81, "HSE06": 2.83, "PBEsol": 2.71}, {"member": "BMe3", "note": "1s of surface O bonded to H and Al, and to B of the species; its sort is unchecked against measurements", "r²SCAN": 1.31, "HSE06": 1.33, "PBEsol": 1.32}], "agreement": {"margin": 0.1, "all methods": {"on_each_member's_sign": {"agree": 4, "disagree": 0}, "on_each_pair's_order": {"agree": 6, "disagree": 0}}, "HSE06 against r²SCAN": {"on_each_member's_sign": {"agree": 4, "disagree": 0}, "on_each_pair's_order": {"agree": 6, "disagree": 0}, "mean_difference": 0.0175, "mean_absolute_difference_as_percent_of_the_mean_size": 0.8, "mean_absolute_difference_in_changes_between_members_as_percent_of_their_mean_size": 0.5}, "PBEsol against r²SCAN": {"on_each_member's_sign": {"agree": 4, "disagree": 0}, "on_each_pair's_order": {"agree": 6, "disagree": 0}, "mean_difference": -0.055, "mean_absolute_difference_as_percent_of_the_mean_size": 2.6, "mean_absolute_difference_in_changes_between_members_as_percent_of_their_mean_size": 7.7}}}]}